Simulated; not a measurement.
{"formula": "LiAlGe", "space_group": "F-43m", "property": "point defect", "of": {"defect": "Al on Li's site"}, "method": {"name": "r²SCAN supercell at one k-point, searched from several starting structures in PBEsol, corrected for its size, and set against HSE06's band edges", "program": "VASP 6.6.1, with our DFT code for the band edges and the permittivity, and pydefect 0.10.1 for the correction"}, "notes": ["Charges from +2 to 0 were calculated, in a supercell of 48 atoms whose images lie 10.3 Å apart. There, at one mean-value k-point, away from Γ, VASP relaxed ten defect structures with PBEsol, and then, with r²SCAN, the best at each charge that the defect held. A relaxation stops, often at its first step in the second functional, once it is predicted to gain under 4 meV more in the first or 8 meV in the second, and that gain is counted. One that runs out of steps may have up to 50 meV left. The size correction (after Kumagai and Oba) uses a static permittivity of 16.9.", "Only the nearest neighbours are listed, so longer bonds may be left out."], "caution": "Some of these results are doubtful; see the notes after them.", "values": {"host_band_gap_eV": 0.42, "stable_charges": [2, 1, 0], "further_charges_may_be_stable": true, "transition_levels": [{"charges": "+2/+1", "above_valence_band_eV": 0.37, "below_conduction_band_eV": 0.05, "kind": "shallow donor"}, {"charges": "+1/0", "above_valence_band_eV": 0.4, "below_conduction_band_eV": 0.01, "kind": "shallow donor"}], "formation_energy_with_fermi_level_at_valence_band_top_eV": {"+2": 0.96, "+1": 1.33, "0": 1.73}, "formation_energy_with_fermi_level_in_mid_gap_eV": 1.38, "growth_for_these_energies": {"favours_the_defect": "most", "chemical_potentials_from_elements_at_0_K_eV": {"Al": 0.0, "Li": -1.08}, "in_equilibrium_with": ["elemental Al", "elemental Ge"]}, "opposite_growth": {"chemical_potentials_from_elements_at_0_K_eV": {"Al": -0.47, "Li": -0.53}, "in_equilibrium_with": ["solid Li₉Ge₄ (structure by analogy)", "solid LiGe from the Materials Project"], "adds_to_formation_energy_eV": 1.02}}, "structure": {"cell": {"a": 5.968}, "sites": [["Li", "4a", 0, 0, 0], ["Al", "4b", 0.5, 0.5, 0.5], ["Ge", "4c", 0.25, 0.25, 0.25]], "relaxed_in": "r²SCAN", "starting_structure": "a measured one from the Crystallography Open Database"}, "ground_state": {"method": "r²SCAN", "program": "our DFT code", "energy_above_hull_meV_per_atom": 0, "magnetic_order": "none"}, "notes_on_the_results": {"notes": ["Aligned by the mean electrostatic potential, HSE06's valence-band top lies 0.14 eV below r²SCAN's, and its conduction-band bottom level with r²SCAN's, whose gap is 0.28 eV with the supercell's settings. Unless it is said below, a deep level stays put while those edges move, so its depth changes by that edge's shift.", "The level (+2/+1) is shallow: no deeper state of its electron was found by a search that began in PBEsol, and a hydrogen-like model with a calculated band mass of 0.26 free-electron masses binds it by roughly 0.05 eV. The level (+1/0) is shallow: no deeper state of its electron was found by a search that began in PBEsol, and a hydrogen-like model with a calculated band mass of 0.26 free-electron masses binds it by roughly 0.013 eV.", "At a charge of +2, it has 4 Ge at 2.56 Å and 6 Al at 3.02 Å, where Li had 4 Ge at 2.58 Å and 6 Al at 2.98 Å.", "No run was made at a negative charge, since the search stops where PBEsol shows no level of the defect's own for more electrons, so such a state isn't ruled out.", "The remaining notes are on the crystal's structure and ground state.", "Learned potentials relaxed some other structures of this formula and put them higher, and DFT didn't calculate them, so one may still be lower.", "In r²SCAN, a gap as narrow as this crystal's is often half the real one, or less."], "on_the_method": {"known_error": "This sort of defect wasn't checked systematically, but donors' levels deeper than 0.1 eV were 0.4 eV from measured ones on average, and anion vacancies' 0.6 eV; formation energies were 0.5 eV off for Schottky and Frenkel pairs, nearly all in halides, and a like calculation of neutral oxygen vacancies was 0.8 eV off."}}, "run_times": {"this_property": ["Our DFT code, r²SCAN single point (3 atoms, 6×6×6 k-mesh): 4 s on 4 vCPUs (AMD EPYC).", "Our DFT code, HSE06 single point with band energies (3 atoms, 7×7×7 k-mesh, bands at 2 k-points): 19 s on 16 vCPUs (AMD EPYC).", "Our DFT code, r²SCAN single point with band energies (3 atoms, 7×7×7 k-mesh, bands at 4 k-points): 5 s on 4 vCPUs (AMD EPYC).", "Our DFT code, r²SCAN DFPT Γ-point phonons, permittivity and Born charges with their ground state (3 atoms, 7×7×7 k-mesh, 10×10×10 k-mesh for the density and further k-points of its own for the field's response): 20 s on 4 vCPUs (AMD EPYC).", "pydefect, finite-size charge corrections, 6 runs: 2 s each on 4 vCPUs (AMD EPYC), summing to 12 s.", "Its runs, timed or not, include those on the perfect crystal, and any on an element, but not those behind its hull of competing phases."]}}